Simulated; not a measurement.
{"formula": "Sc2PdGe3", "space_group": "Cm", "property": "electric field gradients and quadrupole couplings", "method": {"name": "r²SCAN", "program": "our DFT code", "known_error": "In our tests on 74 crystals, 83 quadrupole couplings of various elements lay typically 10% from the measured ones, and within 25% four times in five, though small ones can be far off."}, "notes": ["The gradients are for atoms at rest. Vzz is the tensor's principal value of largest size. A coupling is the size of eQVzz/h, for the isotope's tabulated quadrupole moment Q (Stone, IAEA, INDC(NDS)-0833, 2021). A site's number counts its element's sites in the structure's order.", "The gradient at Pd is what is left of large parts that cancel. In our repeats of gradients over 0.3 × 10²¹ V/m² that passed our other checks, our DFT code's and VASP's sizes differed by over a quarter at 3 of 36 sites of Pd and 12 of 55 of Pt."], "caution": "Some of these results are doubtful; see the notes after them.", "structure": {"cell": {"a": 10.334, "b": 4.043, "c": 6.549, "beta": 128.39}, "sites": [["Sc", "2a", 0, 0, 0], ["Sc", "2a", 0.1456, 0, 0.6537], ["Pd", "2a", 0.4076, 0, 0.2327], ["Ge", "2a", 0.4288, 0, 0.639], ["Ge", "2a", 0.7003, 0, 0.4165], ["Ge", "2a", 0.7365, 0, 0.0435]], "relaxed_in": "r²SCAN", "starting_structure": "a calculated one from the Alexandria database"}, "values": {"sites": {"Sc1": {"Vzz_1e21_V_per_m2": -1.75, "asymmetry": 0.92, "Vzz_axis": "at 52° to its shortest bond (to Ge)", "isotope": "45Sc", "quadrupole_coupling_size_MHz": 9.29, "highest_NQR_line_MHz": 1.81}, "Sc2": {"Vzz_1e21_V_per_m2": -1.23, "asymmetry": 0.91, "Vzz_axis": "at 57° to its shortest bond (to Ge)", "isotope": "45Sc", "quadrupole_coupling_size_MHz": 6.53, "highest_NQR_line_MHz": 1.27}, "Pd": {"Vzz_1e21_V_per_m2": 4.61, "asymmetry": 0.7, "isotope": "105Pd", "quadrupole_coupling_size_MHz": 73.5, "highest_NQR_line_MHz": 20.4}, "Ge1": {"Vzz_1e21_V_per_m2": 11.4, "asymmetry": 0.91, "isotope": "73Ge", "quadrupole_coupling_size_MHz": 53.9, "highest_NQR_line_MHz": 8.36}, "Ge2": {"Vzz_1e21_V_per_m2": 4.22, "asymmetry": 0.03, "isotope": "73Ge", "quadrupole_coupling_size_MHz": 20.0, "highest_NQR_line_MHz": 3.34}, "Ge3": {"Vzz_1e21_V_per_m2": -8.71, "asymmetry": 0.79, "isotope": "73Ge", "quadrupole_coupling_size_MHz": 41.3, "highest_NQR_line_MHz": 6.52}}}, "ground_state": {"method": "r²SCAN", "program": "our DFT code", "energy_above_hull_meV_per_atom": 114, "magnetic_order": "none"}, "notes_on_the_results": {"notes": ["At Pd, Ge1, Ge2 and Ge3, a coarser mesh of k-points may change the gradient by up to a quarter, or by 0.04 × 10²¹ V/m² where it is small.", "Where the asymmetry is near 1, Vzz's sign and axis say little."]}, "run_times": {"this_property": ["Our DFT code, r²SCAN single point with electric field gradients, 2 runs (6 atoms): 18 s (1,792 k-points) and 70 s (3,900 k-points) on 16 vCPUs."]}}